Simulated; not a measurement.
{"step": "CH2NH2* → CHNH2* + H*", "face": "TiN(100)", "about": "Part of a network of reactions for the thermal atomic layer deposition of TiN on itself. The slab was cut from the crystal at rev-vdW-DF2's lattice (a = 4.230 Å), and is 6.4 Å thick, with its lowest 50% of atoms held and N and Ti outermost. In rev-vdW-DF2 it had the lowest surface energy of 6 endings with the film's own formula, of 6 low-index faces that aren't polar, each in its smallest cell. In rev-vdW-DF2's tests of this slab with Cl, CO and an adatom, a finer k-mesh than the energies' moved an energy of adsorption by up to 0.03 eV (1.4%), a wider cell (where the site was the same) by 0.010 eV (0.5%), and more held layers by 0.12 eV (6.2%), where the percentages are of those energies' mean size. Its low work function can bring the program's warning of density in the vacuum, but 7.5 Å more vacuum moved the energies of NH₃, NH₂ and Br by under 0.001 eV (0.1% of their binding). Vibrations are taken on a rigid slab, so by the reduced mass the stretch of a bond to one of its N, other than H's, can be a quarter or more too low.", "method": "Plane-wave PAW DFT in our DFT code. rev-vdW-DF2 made the structures and vibrations, from starts that learned potentials proposed, and r²SCAN+rVV10, optB88-vdW and RPBE are single points on those structures. optB88-vdW is close kin to rev-vdW-DF2, so their agreement shows little, and RPBE has no dispersion, so it binds large fragments too weakly. A star marks what is adsorbed. Each fragment is alone in its cell on a clean face, where a film that grows is crowded and rough. Energies are electronic, with no zero-point energy unless they say so. The slab is Ti48N48, with its lowest 48 atoms held, in a cell of 1.07 nm² by 22.5 Å, with a dipole correction. Its k-mesh is 2×2 shifted for structures and 3×3 for energies, which are extrapolated from a Gaussian smearing of 0.2 eV. Each energy had a search for lower electronic states. rev-vdW-DF2's also tested for a magnet, and the other methods have spin only where it found one. Wavenumbers are with the slab held still, so by the reduced mass the stretch of a bond to one of its atoms is too low, by up to about half where that atom is much the lighter. Reactants and products are each at their lowest found, and apart, from runs that aren't among those timed here. Atoms count as bonded within 1.22 times the sum of their covalent radii plus 0.1 Å, and hollows of different stacking aren't told apart.", "search": "The learned potential PET-MAD began 18 scans and 40 guesses with the bonds half made, and refined the lowest, which it also tried at 24 other places. Another learned potential climbed from 32 copies of the lowest tops. DFT tried 2 of the lowest paths, and a lower one may exist. Moves between sites and conformers are taken to be faster than the step. One calculator jumped between all these structures, which is the likely cause of any warning on its trajectory's energy.", "known_errors": ["Against 15 barriers of small molecules on Ru, Rh, Ir and NiAl, derived from measurements (three are those of functionals that match molecular beams, one of them RPBE), the mean absolute error was 0.41 eV (46% of the mean size) in rev-vdW-DF2, 0.50 (55%) in r²SCAN+rVV10, 0.35 (39%) in optB88-vdW and 0.16 (18%) in RPBE. On average rev-vdW-DF2 put the 7 from the gas 0.56 eV (77%) too low, the 5 splittings on the surface 0.29 eV (31%) too low and the 3 recombinations 0.28 eV (22%) too high. In rev-vdW-DF2, 29 differences between them of over 0.2 eV (0.87 on average) were 58% off, and 86% had the right sign. So rev-vdW-DF2 missed our pass mark (0.2 eV and 25%, with differences under 50% off and 85% right in sign). RPBE met it. Trends between faces are barely tested. No measured case had a halogen, a precursor or a large ligand, or was on Mo or a silicide.", "A random 162 steps were searched again on PET-MAD alone, about three times as hard and from another seed. In rev-vdW-DF2 its top was over 0.1 eV lower (about 14% of a typical barrier) in 24, and that much higher in 11. Only 10 of the lower ones were converged saddles that lead to the products, and those were at most 0.5 eV lower.", "As a test of the program alone, VASP made r²SCAN+rVV10 single points on the same structures for 1099 steps of smaller fragments without spin. Its barriers differed from our DFT code's by a mean 0.004 eV (0.6% of their mean size), and by at most 0.03."], "outcome": "The top is a saddle that was converged on DFT's forces, with a negative curvature along its mode. DFT relaxations from its two sides gave the structures before and after it. Those could stop at 0.05 eV/Å, so either may be a shelf and no true minimum.", "top_above_the_reactants_eV": {"rev-vdW-DF2": 1.64, "r²SCAN+rVV10": 1.77, "optB88-vdW": 1.64, "RPBE": 1.6, "range": "0.17 eV, 10% of their mean size (0.13 eV without RPBE)"}, "reaction_energy_eV": {"rev-vdW-DF2": 1.18, "r²SCAN+rVV10": 1.22, "optB88-vdW": 1.24, "RPBE": 1.38, "range": "0.20 eV, 16% of their mean size (0.06 eV without RPBE)", "signs": "agree"}, "rates": {"about": "By transition-state theory, at kT/h over the highest in free energy of the top and the two sides, with no tunnelling, diffusion or count of equivalent paths. Where two fragments meet, a constant is per site, and is to be multiplied by both coverages. The adsorbate's atoms vibrate harmonically on a rigid slab, with imaginary modes and those under 50 cm⁻¹ raised to that, which understates the entropy of what is loosely bound.", "°C": [200, 300, 400], "forward": {"rev-vdW-DF2_zero_point_change_to_the_top_eV": -0.17, "rev-vdW-DF2_prefactor_over_the_top_at_300_°C_per_s": "9.6e+12", "log10_rate_constant_per_s": {"rev-vdW-DF2": [-2.8, 0.0, 2.0], "r²SCAN+rVV10": [-4.1, -1.1, 1.1], "optB88-vdW": [-2.8, 0.1, 2.0], "RPBE": [-2.4, 0.4, 2.3], "range": [1.7, 1.5, 1.2], "range_without_RPBE": [1.3, 1.2, 0.9]}}, "backward": {"rev-vdW-DF2_zero_point_change_to_the_top_eV": -0.06, "rev-vdW-DF2_prefactor_over_the_top_at_300_°C_per_s": "8.6e+13", "log10_rate_constant_per_s": {"rev-vdW-DF2": [9.5, 10.4, 11.0], "r²SCAN+rVV10": [8.6, 9.6, 10.3], "optB88-vdW": [10.2, 10.9, 11.4], "RPBE": [12.1, 12.5, 12.8], "range": [3.5, 2.9, 2.5], "range_without_RPBE": [1.6, 1.3, 1.1]}}}, "in_rev-vdW-DF2": {"apart": {"CH2NH2*": "C to 1 Ti; N to 1 Ti", "CHNH2*": "C to 1 N and 1 Ti; N to 1 Ti", "H*": "H to 1 Ti"}, "along_the_path": {"before": {"eV_against_the_top_on_the_structures_mesh": -1.65, "parting_C1–H2_Å": 1.1, "bonded": "C to 1 Ti; N to 1 Ti"}, "top": {"eV_against_the_top_on_the_structures_mesh": 0.0, "parting_C1–H2_Å": 1.98, "bonded": "C to 1 Ti; H to 1 Ti"}, "after": {"eV_against_the_top_on_the_structures_mesh": -0.1, "parting_C1–H2_Å": 2.83, "bonded": "C to 1 Ti; H to 1 Ti"}}, "at_the_top": {"bonds_to_the_slab_Å": {"C1–Ti(s)": [2.22], "H2–Ti(s)": [1.85]}, "own_bonds_Å": {"C1–H3": 1.1, "C1–N4": 1.33, "N4–H5": 1.02, "N4–H6": 1.02}, "bader_charge_e": -0.52, "bader_charges_e": {"C1": 0.28, "H2": -0.43, "H3": 0.02, "N4": -1.14, "H5": 0.37, "H6": 0.37}, "work_function_eV": {"clean": 3.17, "with_it": 2.88}, "d_band_centre_of_the_bonded_atoms_when_clean_eV": 0.79, "largest_move_of_a_slab_atom_Å": 0.17, "wavenumbers_cm-1": "486i 80 105 218 289 384 497 567 663 945 1041 1276 1323 1344 1605 3001 3378 3481", "structure_Å": "C1 0.00 0.00 2.15; H2 -1.67 1.01 1.82; H3 0.22 0.96 2.64; N4 -0.29 -0.95 3.05; H5 -0.47 -1.90 2.73; H6 -0.52 -0.76 4.02; Ti(s) 0.43 -0.37 0.00; Ti(s) -2.03 1.25 0.02"}}, "run_times": ["a search for a fragment's poses with the learned potential PET-MAD (102 atoms): 81 s on 16 vCPUs (AMD EPYC).", "a search for a step's saddles with the learned potential PET-MAD (102 atoms): 1,434 s on 16 vCPUs (AMD EPYC).", "rev-vdW-DF2 search for a saddle and its ends in our DFT code, with the learned potential PET-MAD choosing the steps (102 atoms): 1,599 s on 16 vCPUs (Intel Xeon).", "rev-vdW-DF2 relaxation of a slab in our DFT code (96 atoms): 72 s on 16 vCPUs (Intel Xeon).", "rev-vdW-DF2 single point on a slab in our DFT code, with a search for lower electronic states, 3 runs (96 to 102 atoms): 50 to 412 s each on 16 vCPUs (AMD EPYC, Intel Xeon).", "r²SCAN+rVV10 single point on a slab in our DFT code, with a search for lower electronic states, 2 runs (96 to 102 atoms): 131 to 322 s each on 16 vCPUs (AMD EPYC, Intel Xeon).", "optB88-vdW single point on a slab in our DFT code, with a search for lower electronic states, 2 runs (96 to 102 atoms): 65 to 105 s each on 16 vCPUs (AMD EPYC, Intel Xeon).", "RPBE single point on a slab in our DFT code, with a search for lower electronic states, 2 runs (96 to 102 atoms): 36 to 47 s each on 16 vCPUs (AMD EPYC, Intel Xeon).", "searches for saddles and their ends with a learned potential, and not DFT (102 atoms): 18 s on one shared H100.", "rev-vdW-DF2 force constants of an adsorbate by finite differences in our DFT code (102 atoms): 912 s on 16 vCPUs (Intel Xeon)."]}